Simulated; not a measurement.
{"series": "W in place of Si at the grain boundaries of WSi2 (C11b)", "what_changes": "the boundary", "about": "These values are gathered from the members' own records, and the series may have further members that aren't given here. A pair of members is compared in the methods that have both. The methods disagree on it if two put it in opposite orders, each by more than any stated margin, and it's otherwise too close to tell if one is within that margin. Signs are counted likewise. A percentage is null where the mean size is within the margin. Agreement between methods doesn't show that they're right.", "quantities": [{"quantity": "segregation energy, in eV: the guest's lowest form at the boundary less its lowest in the bulk, so negative where it's bound", "methods_and_checks": [{"for": ["(103)[010] symmetric tilt boundary", "(211) twin boundary", "(114)[1-10] symmetric tilt boundary"], "about": "r²SCAN relaxations, from a learned potential's search, with the other methods as single points on those structures, scaled to their own lattices. They're at 0 K, with one guest in a small periodic cell. A guest is kept to its named sort of site, in the bulk too, though it may prefer another. In our tests on 6 cases in conducting compounds, twice the area moved the lowest segregation energy by 0.03 eV on average (3% of the mean size, and at most 0.05 eV), and the change in the work of separation by 0.02 eV on average (2% of the mean size, and at most 0.03 eV). Harder searches on other potentials found a form over 0.05 eV lower, in the bulk or at the boundary, in 1 of 20 random cases, and on the faces in 1 of 20. The wider cells were of NiAl, RuAl and TiN, the searches were in those, ZrN and TaN, and neither had a silicide or an antisite. The perfect crystal's energy, from which a segregation energy counts, is corrected to a cell of 432 sites, by a method's own change there, or else by that of r²SCAN (or RPBE, for RPBE+D4). In MoSi2 and WSi2 a defect's energy can converge slowly with the cell's size. So a weak binding's sign may differ at a lower coverage. Too few measurements could be compared to pass or fail our segregation energies in conducting compounds. Against the only one, a loosely measured free energy in NiAl, r²SCAN bound the guest too strongly, by 438% of the measured size."}, {"for": ["(112)[1-10] symmetric tilt boundary"], "about": "r²SCAN relaxations, from a learned potential's search, with the other methods as single points on those structures, scaled to their own lattices. They're at 0 K, with one guest in a small periodic cell. A guest is kept to its named sort of site, in the bulk too, though it may prefer another. In our tests on 6 cases in conducting compounds, twice the area moved the lowest segregation energy by 0.03 eV on average (3% of the mean size, and at most 0.05 eV), and the change in the work of separation by 0.02 eV on average (2% of the mean size, and at most 0.03 eV). Harder searches on other potentials found a form over 0.05 eV lower, in the bulk or at the boundary, in 1 of 20 random cases, and on the faces in 1 of 20. The wider cells were of NiAl, RuAl and TiN, the searches were in those, ZrN and TaN, and neither had a silicide or an antisite. In MoSi2 and WSi2 a defect's energy can converge slowly with the cell's size. So a weak binding's sign may differ at a lower coverage. For Si sites at this twin the two cells' errors mostly cancel, so the perfect crystal's usual cell is kept. Too few measurements could be compared to pass or fail our segregation energies in conducting compounds. Against the only one, a loosely measured free energy in NiAl, r²SCAN bound the guest too strongly, by 438% of the measured size."}], "members": [{"member": "(103)[010] symmetric tilt boundary", "r²SCAN": -1.8, "PBEsol": -1.77, "RPBE": -1.7}, {"member": "(211) twin boundary", "r²SCAN": -3.24, "PBEsol": -3.13, "RPBE": -2.98}, {"member": "(112)[1-10] symmetric tilt boundary", "r²SCAN": -2.77, "PBEsol": -2.68, "RPBE": -2.53}, {"member": "(114)[1-10] symmetric tilt boundary", "r²SCAN": -3.08, "PBEsol": -2.94, "RPBE": -2.83}], "agreement": {"margin": 0.05, "all methods": {"on_each_member's_sign": {"agree": 4, "disagree": 0}, "on_each_pair's_order": {"agree": 6, "disagree": 0}}, "PBEsol against r²SCAN": {"on_each_member's_sign": {"agree": 4, "disagree": 0}, "on_each_pair's_order": {"agree": 6, "disagree": 0}, "mean_difference": 0.0925, "mean_absolute_difference_as_percent_of_the_mean_size": 3.4, "mean_absolute_difference_in_changes_between_members_as_percent_of_their_mean_size": 7.6}, "RPBE against r²SCAN": {"on_each_member's_sign": {"agree": 4, "disagree": 0}, "on_each_pair's_order": {"agree": 6, "disagree": 0}, "mean_difference": 0.213, "mean_absolute_difference_as_percent_of_the_mean_size": 7.8, "mean_absolute_difference_in_changes_between_members_as_percent_of_their_mean_size": 10.6}}}, {"quantity": "change in the ideal work of separation, in eV for each guest, when the boundary is parted into two free faces, with the guest in its lowest form on or just under either face", "methods_and_checks": ["r²SCAN relaxations, from a learned potential's search, with the other methods as single points on those structures, scaled to their own lattices. They're at 0 K, with one guest in a small periodic cell. A guest is kept to its named sort of site, in the bulk too, though it may prefer another. In our tests on 6 cases in conducting compounds, twice the area moved the lowest segregation energy by 0.03 eV on average (3% of the mean size, and at most 0.05 eV), and the change in the work of separation by 0.02 eV on average (2% of the mean size, and at most 0.03 eV). Harder searches on other potentials found a form over 0.05 eV lower, in the bulk or at the boundary, in 1 of 20 random cases, and on the faces in 1 of 20. The wider cells were of NiAl, RuAl and TiN, the searches were in those, ZrN and TaN, and neither had a silicide or an antisite. Too few measurements could be compared to pass or fail our changes to cohesion in conducting compounds. r²SCAN had the right sign for 0 of 2 guests that mechanical tests find to strengthen NiAl's boundaries, or for 2 of 2 with the guest left where the cut finds it. No other compound was checked."], "members": [{"member": "(103)[010] symmetric tilt boundary", "r²SCAN": -0.81, "PBEsol": -0.6, "RPBE": -0.61}, {"member": "(211) twin boundary", "r²SCAN": 0.36, "PBEsol": 0.31, "RPBE": 0.31}, {"member": "(112)[1-10] symmetric tilt boundary", "r²SCAN": 0.18, "PBEsol": 0.14, "RPBE": 0.22}, {"member": "(114)[1-10] symmetric tilt boundary", "r²SCAN": 0.18, "PBEsol": 0.13, "RPBE": 0.21}], "agreement": {"margin": 0.05, "all methods": {"on_each_member's_sign": {"agree": 4, "disagree": 0}, "on_each_pair's_order": {"agree": 5, "disagree": 0, "too_close_to_tell": 1}}, "PBEsol against r²SCAN": {"on_each_member's_sign": {"agree": 4, "disagree": 0}, "on_each_pair's_order": {"agree": 5, "disagree": 0, "too_close_to_tell": 1}, "mean_difference": 0.0175, "mean_absolute_difference_as_percent_of_the_mean_size": 22.9, "mean_absolute_difference_in_changes_between_members_as_percent_of_their_mean_size": 22.5}, "RPBE against r²SCAN": {"on_each_member's_sign": {"agree": 4, "disagree": 0}, "on_each_pair's_order": {"agree": 5, "disagree": 0, "too_close_to_tell": 1}, "mean_difference": 0.055, "mean_absolute_difference_as_percent_of_the_mean_size": 20.9, "mean_absolute_difference_in_changes_between_members_as_percent_of_their_mean_size": 21.7}}}]}